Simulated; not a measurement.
{"formula": "K3MnBrF6", "space_group": "P4/mbm", "property": "magnetic ground state among collinear orders", "method": {"name": "r²SCAN+U (U = 1.7 eV on Mn)", "program": "dft", "known_error": "On oxides and halides with a U in our tests, it told rightly whether a magnet has a net moment or is an antiferromagnet in 158 of 184, missed measured ordered moments by 0.3 μB on average, and gave an order to 10 of 11 that really have none. Its competing phases and elements may have used any of our builds. Put on one zero, their energies agreed within 0.13 meV per atom in nine of ten, but about one magnetic run in fifty ended in another state."}, "notes": ["The moments are spins alone, and a site's is that within a sphere whose radius is about 0.4 of its atom's shortest bond.", "In our tests on five chlorides and bromides, the gap in r²SCAN with a U was up to 1.5 eV too narrow. We have tested no fluoride, whose gap may be several eV too narrow."], "caution": "Some of these results are doubtful; see the notes after them.", "structure": {"cell": {"a": 8.252, "c": 6.041}, "sites": [["K", "2a", 0, 0, 0], ["K", "4h", 0.1588, 0.6588, 0.5], ["Mn", "2d", 0, 0.5, 0], ["Br", "2b", 0, 0, 0.5], ["F", "4g", 0.1554, 0.6554, 0], ["F", "8k", 0.3919, 0.8919, 0.2179]], "relaxed_in": "r²SCAN+U (U = 1.7 eV on Mn)", "starting_structure": "a calculated one from the Open Quantum Materials Database"}, "values": {"magnetic_order": "ferromagnetic", "kind_of_order_is_decided_in_this_method": false, "net_moment_μB_per_formula_unit": 3.0, "magnetisation_T": 0.17, "site_moments_μB": {"Mn": 2.51}, "list_of_orders": [{"order": "spins opposed in none of the Mn–Mn pairs at 5.84 Å and all at 6.04 Å", "energy_meV_per_magnetic_atom": 0.0}, {"order": "parallel spins", "energy_meV_per_magnetic_atom": 0}, {"order": "spins opposed in half of the Mn–Mn pairs at 5.84 Å and all at 6.04 Å", "energy_meV_per_magnetic_atom": 0.2}, {"order": "spins opposed in half of the Mn–Mn pairs at 5.84 Å and none at 6.04 Å", "energy_meV_per_magnetic_atom": 0.2}, {"order": "spins opposed in all of the Mn–Mn pairs at 5.84 Å and all at 6.04 Å", "energy_meV_per_magnetic_atom": 0.4}]}, "ground_state": {"method": "r²SCAN+U", "program": "dft", "energy_above_hull_meV_per_atom": 49}, "notes_on_the_results": {"notes": ["By their coarse meshes of k-points, the list's energies can be several meV off.", "The lowest orders that were compared lie within 1 meV per magnetic atom of each other, so in this method the crystal would order only below about 10 K, if at all, unless other pairs of spins couple more strongly.", "The magnetic order is undecided, since the lowest states are too close to rank with confidence. One of them has opposed spins and no net moment, and the values are for another.", "This is the lowest state found from seven collinear starts. The list's distances and energies, per Mn, are from rougher runs with fewer k-points, on the structure relaxed from parallel spins. With the full k-points, and relaxed only where that promised a gain, the best other state lies within 0.1 meV per Mn of it. The gap depends on the order: in r²SCAN+U and on the same k-points, another state, with opposed spins and no net moment, has a gap that is 0.07 eV wider. The list leaves out further states, from +0.4 up."]}}